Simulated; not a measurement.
{"formula": "Cu2NiSbS4", "space_group": "I-42m", "property": "orbital make-up of the electronic states", "method": {"name": "r²SCAN, with Löwdin's projections of the states", "program": "our DFT code", "known_error": "In our tests on 61 crystals, our DFT code and VASP agreed within 0.05 eV on a centre and 1 point on a share nine times in ten, but another choice of orbitals often changes a share by 10 to 60% of itself, and typically moves a centre by 0.1 eV, or by 0.3 for an early metal's d and 0.7 for a metal's p."}, "notes": ["Our DFT code projects the states on free atoms' orbitals, made orthogonal by Löwdin's method, and our own script averages over energy, so counts and shares are approximate.", "A shell's centre is the mean energy of the middle 80% of its filled states, over all its element's atoms, and its marks are the means around their 10% and 90% points. Its count includes its share of the bonds, so a formally empty shell has one too.", "Energies are from the Fermi level, and states are counted down to −12 eV, or −17 for Sb 5s, Sb 5p and S 3p. A shell may have gaps between its marks, so its centre is a mean and needn't be a level. Weight in a distant band can pull a mark far out, and the centre too.", "Densities of states are of both spins, and are converged to about 5%, except beside narrow peaks and in dips. Those at the Fermi level are averaged over about 0.1 eV, so beside a steep edge they take in its tail.", "The rest of the states lies in shells that aren't named, such as most elements' outer s, or in no orbital, as between the atoms. Most metals' empty p shells aren't projected on, so their neighbours' counts and shares take in part of that weight.", "These states are calculated without spin–orbit coupling, which would split Sb 5p.", "The remaining notes are on the crystal's structure and ground state.", "Without a U, r²SCAN can turn an insulating sulfide or selenide with moments into a metal, as r²SCAN did GaV₄S₈ in our tests, though most such metals had no gap in HSE06 either.", "r²SCAN can give a metal moments that are too large, or that the real one lacks, and can choose the wrong order."], "values": {"filled_shells": {"Cu 3d": {"electrons_per_atom": 9.7, "centre_eV": -2.44, "lower_mark_eV": -4.5, "upper_mark_eV": -1.2}, "Ni 3d": {"electrons_per_atom": 8.7, "centre_eV": -2.22, "lower_mark_eV": -4.7, "upper_mark_eV": -0.7}, "Sb 5s": {"electrons_per_atom": 1.7, "centre_eV": -10.11, "lower_mark_eV": -15.2, "upper_mark_eV": -2.2}, "Sb 5p": {"electrons_per_atom": 2.5, "centre_eV": null, "lower_mark_eV": null, "upper_mark_eV": -1.5}, "S 3p": {"electrons_per_atom": 4.7, "centre_eV": -4.48, "lower_mark_eV": -6.5, "upper_mark_eV": -1.1}}, "states_at_the_fermi_level_per_eV_per_atom": 0.3, "mean_states_per_eV_per_atom_in_ranges_from_the_fermi_level": {"−1.5 to 0 eV": 0.73, "−0.3 to 0 eV": 0.37, "0 to 0.3 eV": 0.43, "0 to 1.5 eV": 0.26}, "shares_at_the_fermi_level_percent": {"S 3p": 40, "Ni 3d": 34, "Cu 3d": 13, "Sb 5s": 5, "Sb 5p": 3, "the rest": 6}, "states_at_the_fermi_level_per_eV_per_atom_of_its_element": {"Cu 3d": 0.15, "Ni 3d": 0.82, "Sb 5s": 0.12, "Sb 5p": 0.073, "S 3p": 0.24}}, "structure": {"cell": {"a": 5.461, "c": 10.321}, "sites": [["Cu", "4d", 0, 0.5, 0.25], ["Ni", "2a", 0, 0, 0], ["Sb", "2b", 0, 0, 0.5], ["S", "8i", 0.2289, 0.2289, 0.1302]], "relaxed_in": "r²SCAN", "starting_structure": "a calculated one from the Alexandria database"}, "ground_state": {"method": "r²SCAN", "program": "our DFT code", "energy_above_hull_meV_per_atom": 95, "magnetic_order": "antiferromagnetic"}, "notes_on_the_results": {"notes": ["Part of Sb 5p lies far down, among the s bands, which pull its lower mark down to −14.2 eV, and can pull its centre too, which comes out at −6.04 eV, so neither is given as a value.", "Within 1.5 eV of the Fermi level the density of states, per eV and atom and averaged over about 0.1 eV, is highest (1.14) at −1.35 eV. It stays above half of that from −2.83 to −0.43 eV, which reaches beyond those 1.5 eV. Unaveraged, it is under 0.002, as in a gap or a very light band, from about +0.88 to +1.18 eV."]}, "run_times": {"this_property": ["Our DFT code, r²SCAN single point with density of states (16 atoms, 180 k-points, 1,089-point k-mesh for the density of states, spin-polarised): 3.3 min on 16 vCPUs (Intel Xeon)."]}}